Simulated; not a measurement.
{"formula": "Li8SiO6", "space_group": "P6_3cm", "property": "large polarons", "method": {"name": "r²SCAN, by Fröhlich's model and Feynman's solution of it, from the band masses, the Born charges and the vibrations at Γ", "program": "dft", "known_error": "In our tests on six simple semiconductors and halides, the electrons' coupling lay within 20% of the value that follows from measurements in five (listed by Devreese, arXiv:cond-mat/0004497) and was half of it in CuCl (whose measured phonon we took from memory), and holes, edges of d or f bands and compounds of Pb, Bi or Po weren't tested."}, "notes": ["Masses are in electron masses, at the polar phonons' energy from each band edge, and α is the Fröhlich coupling. The model leaves out short-range forces, which can trap a carrier whatever its α.", "The remaining notes are on the crystal's structure and ground state.", "The gap in r²SCAN is typically 20 to 30% too narrow, by our tests."], "structure": {"cell": {"a": 5.389, "c": 10.572}, "sites": [["Li", "4b", "1/3", "2/3", 0], ["Li", "6c", 0.3087, 0, 0.1416], ["Li", "6c", 0.3931, 0, 0.7822], ["Si", "2a", 0, 0, 0.4122], ["O", "2a", 0, 0, 0.2545], ["O", "4b", "1/3", "2/3", 0.1921], ["O", "6c", 0.2887, 0, 0.9587]], "relaxed_in": "r²SCAN", "starting_structure": "a measured one from the Crystallography Open Database"}, "values": {"electron_frohlich_coupling": 2.4, "electron_polaron_binding_meV": 214, "electron_polaron_mass_m_e": 1.1, "hole_frohlich_coupling": null, "hole_polaron_binding_meV": null, "hole_polaron_mass_m_e": null, "mean_longitudinal_polar_phonon_meV": 86}, "ground_state": {"method": "r²SCAN", "program": "dft", "energy_above_hull_meV_per_atom": 0, "magnetic_order": "none"}, "notes_on_the_results": {"notes": ["ε∞ is 2.62 and ε₀ is 6.78, and 1/ε∞ − 1/ε₀, as a mean over directions, is 0.234. The longitudinal polar modes that screen most lie between 56 and 122 meV.", "Electrons, at Γ: the conductivity mass is 0.67, and α uses ⟨√m⟩² = 0.65. Summed over the polar modes, α is 2.40, and with a mean phonon of 86 meV the length √(ħ/2mω) is 8.2 Å. The polaron is bound by 214 meV, and its mass is 1.1.", "Holes, at Γ: the conductivity mass is 8.1, and α uses ⟨√m⟩² = 7.1, over 2 bands. Summed over the polar modes, α is 7.94, and with a mean phonon of 86 meV the length √(ħ/2mω) is 2.5 Å. The polaron is bound by 828 meV, and its mass is 270. The bands' mixing, which is left out, would make the polaron heavier. By direction and band, the masses run from about 2.1 to 13 or more, so one mass stands for them only roughly. The polaron's binding and mass are unsure, since so strongly coupled a carrier may well trap itself and hop, which a large polaron's model doesn't describe. Many carriers would lie further from the edge than the band was followed, so the conductivity mass and the polaron's mass are rough. Another valley at K, 0.09 eV further from the gap, is left out. None of these numbers for the holes counts as a value, since in some directions their band turns back short of the energy at which its mass is fitted, so that the fitted masses jump from one direction to the next.", "Each band within 0.12 eV of an edge is calculated out to 0.4 Å⁻¹ from it, and interpolated smoothly between the calculated directions. The conductivity mass is from the carriers' mean squared speed in those bands, by Boltzmann's weights. Their kT is set to two fifths of the phonons' energy, so that a parabolic band's current would be carried at that energy.", "For the coupling and the range of masses, a band is taken as a parabola in each direction, which understates α and the polaron's mass where it flattens further out. Where it doesn't reach the phonons' energy, the parabola is fitted where it comes nearest to that, and is rough. In the coupling, a split-off band counts by its Boltzmann factor at 300 K, or is left out if it's over 0.04 eV away and flat in some direction. A polaron's mass is the conductivity mass times the factor that Feynman's whole solution gives for the ellipsoid that best fits its band."]}, "run_times": {"this_property": ["r²SCAN DFPT Γ-point phonons, permittivity and Born charges with their ground state (30 atoms, 75 k-points, further k-points of its own for the field's response): 4.5 min on 4 vCPUs (Intel Xeon Platinum 8488C).", "r²SCAN single point with band energies (30 atoms, 75 k-points, bands at 42 k-points): 11 s on 16 vCPUs (AMD EPYC).", "r²SCAN single point with band energies, 3 runs (30 atoms, 75 k-points, bands at 3 k-points): 10 to 11 s each on 4 vCPUs (AMD EPYC), summing to 32 s.", "Together these used 23 vCPU-minutes."]}}